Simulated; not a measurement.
{"formula": "Co12Pt17", "space_group": "I-43m", "property": "magnetic moments under pressure", "method": {"name": "r²SCAN, from cells of slightly less and more volume with the shape and atoms relaxed, at 0 K", "program": "dft", "known_error": "In our tests of r²SCAN on three strongly magnetic metals, the net moment's fall with pressure was within 12% of the measured one in two of them, but three times too small in YFe₂, and in 29 crystals whose d ln m/d ln V was 1 or more, another meta-GGA found no magnetic order in half, and typically differed by a factor of two in the rest."}, "notes": ["The values leave out spin–orbit coupling.", "The remaining notes are on the crystal's structure and ground state.", "r²SCAN puts the magnetic metals Cr, Fe and Co too low in energy beside many of their compounds, so one that has been made can seem unstable, most of all where that element is among its competing phases.", "r²SCAN can give a metal moments that are too large, or that the real one lacks, and can choose the wrong order."], "structure": {"cell": {"a": 9.268}, "sites": [["Co", "24g", 0.0891, 0.0891, 0.2731], ["Pt", "2a", 0, 0, 0], ["Pt", "8c", 0.331, 0.331, 0.331], ["Pt", "24g", 0.1467, 0.1467, 0.5363]], "relaxed_in": "r²SCAN", "starting_structure": "a calculated one from the Alexandria database"}, "values": {"log_moment_slope_with_log_volume": 0.32, "hydrostatic_bulk_modulus_GPa": 236}, "ground_state": {"method": "r²SCAN", "program": "dft", "energy_above_hull_meV_per_atom": 67, "magnetic_order": "ferromagnetic"}, "notes_on_the_results": {"notes": ["With 2% less and more volume (steps of 0.02 in ln V), and the shape and atoms relaxed, in the same magnetic order, the pressure changes by +4.98 and −4.47 GPa, which is a bulk modulus of 236 GPa.", "The integral of the spin density's size, which is 1.22 μB per atom, changes by −0.66% when squeezed and by +0.63% when stretched, so d ln m/d ln V is 0.32. The net moment changes by −0.157 and +0.148 μB per formula unit."]}, "run_times": {"this_property": ["r²SCAN relaxation in a fixed cell, 3 runs (29 atoms, 6×6×6 k-mesh, spin-polarised): from 44 s (3 steps) to 90 s (2 steps) on 16 vCPUs, summing to 3.0 min."]}}